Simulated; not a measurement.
{"formula": "Ir5Sn7", "space_group": "I4mm", "property": "core-level shift in X-ray photoemission", "of": {"line": "Ir 4f", "reference": "iridium, in space group 225"}, "method": {"name": "r²SCAN without spin–orbit coupling, with a core electron lifted to the Fermi level on one atom in a supercell of 36 atoms, and the valence electrons relaxed (ΔSCF). Our own script subtracts the reference crystal's result", "program": "VASP 6.6.1", "known_error": "In our tests on 43 lines of metals it missed the measured shifts by 0.3 eV on average, and Pd's and Pt's in intermetallics were about 0.6 too high."}, "notes": ["The sites of Ir are numbered as the structure lists them, and a value without a site is the mean over its atoms.", "A positive shift is a higher binding energy than the reference's. The initial-state part is from the level's depth in the ground state, and the screening part is positive where the hole is screened less well than in the reference. Satellites, vibrations and surfaces are left out.", "The level's depth is from the crystal's own cell, and the screening part from two runs of the supercell with the same settings, with the hole and without. There the hole's atom is a species of its own, and the others may have softer PAW files.", "The reference was calculated at its measured structure."], "structure": {"cell": {"a": 8.577, "c": 6.503}, "sites": [["Ir", "2a", 0, 0, 0], ["Ir", "8d", 0.2448, 0, 0.3243], ["Sn", "2a", 0, 0, 0.5998], ["Sn", "4b", 0, 0.5, 0.085], ["Sn", "8c", 0.2149, 0.2149, 0.9937]], "relaxed_in": "r²SCAN", "starting_structure": "a calculated one from the Materials Project"}, "values": {"binding_energy_from_the_fermi_level_eV": 59.93, "binding_energy_shift_eV": -0.87, "initial_state_part_eV": -1.15, "screening_part_eV": 0.28, "binding_energy_from_the_fermi_level_by_site_eV": {"Ir1": 60.15, "Ir2": 59.87}, "binding_energy_shift_by_site_eV": {"Ir1": -0.65, "Ir2": -0.93}, "initial_state_part_by_site_eV": {"Ir1": -0.98, "Ir2": -1.2}, "screening_part_by_site_eV": {"Ir1": 0.34, "Ir2": 0.27}, "counted_from": "the Fermi level", "reference_counted_from": "the Fermi level"}, "ground_state": {"method": "r²SCAN", "program": "our DFT code", "energy_above_hull_meV_per_atom": 3, "magnetic_order": "none"}, "run_times": {"this_property": ["VASP, r²SCAN ground state with its core levels, 2 runs: 13 s (1 atom, 24×24×24 k-mesh) and 2.8 min (12 atoms, 360 k-points) on 16 vCPUs.", "VASP, r²SCAN ΔSCF core-level binding energy from a ground state and a core-hole run, 3 runs: from 3.6 min to 16 min (both of those: 36 atoms, 32 k-points) on 16 vCPUs, summing to 23 min.", "Together these used 7.0 vCPU-hours.", "Its runs, timed or not, include those on its reference."]}}